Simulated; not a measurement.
{"series": "Core levels after adsorption of NHx on hydroxylated monoclinic HfO₂(-111), with 2.3 terminal OH and 2.3 bridging OH per nm²", "what_changes": "the number of H", "about": "These values are gathered from the members' own records, and the series may have further members that aren't given here. A pair of members is compared in the methods that have both. The methods disagree on it if two put it in opposite orders, each by more than any stated margin, and it's otherwise too close to tell if one is within that margin. Signs are counted likewise. A percentage is null where the mean size is within the margin. Agreement between methods doesn't show that they're right.", "quantities": [{"quantity": "N 1s binding energy from the clean face's vacuum level, in eV", "methods_and_checks": ["Plane-wave PAW DFT in VASP 6.6.1, as the difference of total energies with and without a core hole, corrected on a surface for the hole's periodic images. Each functional takes the same structure, which r²SCAN+rVV10 in our DFT code relaxed, mostly from a learned potential's proposal. Each element's binding energies are tied to one measured line, so the functionals' agreement on their size shows little, and it's their changes between members that test them. The runs have a frozen core, and on our test molecules r²SCAN's 2p shifts of Al, Si, P and S were on average 6 to 7% larger than all-electron PySCF's, by up to 0.6 eV, and some metals' were off by as large a share or more. A small shift whose initial- and final-state parts nearly cancel can be off by a larger one. A member with unlike atoms of an element gives the sort that its note names. Unless the quantity names an element, that atom can be of another element from one member to the next, as the one that binds comes first. Outside metals each face has its own zero, its vacuum level, so a change of binding energy between faces includes that of their potentials, and spectra wouldn't show it as it stands. Members can differ in their site and coverage, and their own records have the known errors."], "members": [{"member": "NH", "note": "1s of N in NH, bonded to H, and to O and 2 Hf of the surface; its sort is unchecked against measurements", "r²SCAN": 404.44, "HSE06": 404.55, "PBEsol": 404.53}, {"member": "NH3", "note": "1s of N in NH3, bonded to 3 H, and to Hf of the surface; its sort is unchecked against measurements", "r²SCAN": 405.07, "HSE06": 405.12, "PBEsol": 404.99}], "agreement": {"margin": 0.1, "all methods": {"on_each_member's_sign": {"agree": 2, "disagree": 0}, "on_each_pair's_order": {"agree": 1, "disagree": 0}}, "HSE06 against r²SCAN": {"on_each_member's_sign": {"agree": 2, "disagree": 0}, "on_each_pair's_order": {"agree": 1, "disagree": 0}, "mean_difference": 0.08, "mean_absolute_difference_as_percent_of_the_mean_size": 0.0, "mean_absolute_difference_in_changes_between_members_as_percent_of_their_mean_size": 9.5}, "PBEsol against r²SCAN": {"on_each_member's_sign": {"agree": 2, "disagree": 0}, "on_each_pair's_order": {"agree": 1, "disagree": 0}, "mean_difference": 0.005, "mean_absolute_difference_as_percent_of_the_mean_size": 0.0, "mean_absolute_difference_in_changes_between_members_as_percent_of_their_mean_size": 27.0}}}, {"quantity": "shift from the substrate's own line, of a surface atom that the species has changed, in eV", "methods_and_checks": ["Plane-wave PAW DFT in VASP 6.6.1, as the difference of total energies with and without a core hole, corrected on a surface for the hole's periodic images. Each functional takes the same structure, which r²SCAN+rVV10 in our DFT code relaxed, mostly from a learned potential's proposal. Each element's binding energies are tied to one measured line, so the functionals' agreement on their size shows little, and it's their changes between members that test them. The runs have a frozen core, and on our test molecules r²SCAN's 2p shifts of Al, Si, P and S were on average 6 to 7% larger than all-electron PySCF's, by up to 0.6 eV, and some metals' were off by as large a share or more. A small shift whose initial- and final-state parts nearly cancel can be off by a larger one. A member with unlike atoms of an element gives the sort that its note names. Unless the quantity names an element, that atom can be of another element from one member to the next, as the one that binds comes first. Outside metals each face has its own zero, its vacuum level, so a change of binding energy between faces includes that of their potentials, and spectra wouldn't show it as it stands. Members can differ in their site and coverage, and their own records have the known errors."], "members": [{"member": "NH", "note": "4f7/2 of surface Hf bonded to 6 O, and to N of the species; its sort is unchecked against measurements", "r²SCAN": -0.1, "HSE06": -0.09, "PBEsol": -0.09}, {"member": "NH3", "note": "4f7/2 of surface Hf bonded to 6 O, and to N of the species; its sort is unchecked against measurements", "r²SCAN": 0.13, "HSE06": 0.13, "PBEsol": 0.12}], "agreement": {"margin": 0.1, "all methods": {"on_each_member's_sign": {"agree": 1, "disagree": 0, "too_close_to_tell": 1}, "on_each_pair's_order": {"agree": 1, "disagree": 0}}, "HSE06 against r²SCAN": {"on_each_member's_sign": {"agree": 1, "disagree": 0, "too_close_to_tell": 1}, "on_each_pair's_order": {"agree": 1, "disagree": 0}, "mean_difference": 0.005, "mean_absolute_difference_as_percent_of_the_mean_size": 4.3, "mean_absolute_difference_in_changes_between_members_as_percent_of_their_mean_size": 4.3}, "PBEsol against r²SCAN": {"on_each_member's_sign": {"agree": 1, "disagree": 0, "too_close_to_tell": 1}, "on_each_pair's_order": {"agree": 1, "disagree": 0}, "mean_difference": 0.0, "mean_absolute_difference_as_percent_of_the_mean_size": 8.7, "mean_absolute_difference_in_changes_between_members_as_percent_of_their_mean_size": 8.7}}}]}